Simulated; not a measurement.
{"series": "ZrO2 with n Ce on cation sites, in a cell of 32 formula units, with the dopants in quasi-random arrangement 2, stress-free", "what_changes": "the number n", "about": "These values are gathered from the members' own records, and the series may have further members that aren't given here. A pair of members is compared in the methods that have both. The methods disagree on it if two put it in opposite orders, each by more than any stated margin, and it's otherwise too close to tell if one is within that margin. Signs are counted likewise. A percentage is null where the mean size is within the margin. Agreement between methods doesn't show that they're right.", "quantities": [{"quantity": "the monoclinic (P2₁/c) phase's energy over the polar phase's, in meV per formula unit", "methods_and_checks": ["DFT, from structures that the learned potential PET-MAD proposed. Each semilocal functional has its own relaxations, and any other method is a single point on those of r²SCAN+rVV10. The nearest checks against measurements follow, for r²SCAN+rVV10. The tetragonal phase's energy over the monoclinic's at 0 K, against the heats of that change in hot HfO2 and ZrO2: 28% too high on 2 values (mark 30%); the change is 98% off. This missed our marks. Whether the dopants with which one lab found a high remanent polarisation (Y, La, Sr, Ba, Nd, Sm and Er) favour polar over monoclinic HfO2, at 6.25%, more than those with a low one (Al, Ga, In, Mg, Co and Ni): 42 of 42 pairs go the right way. This met our marks. The order within either group wasn't tested. Which way HfO2's phases move with more Y, Sr, Ba, Mg or Ce, against experiment: 5 of 6 go the right way. This met our marks. The wrong one is Mg's."], "members": [{"member": "n = 0 (Zr32O64)", "r²SCAN+rVV10": -34.2, "r²SCAN": -50.4, "PBEsol": -52.7, "LDA": -39.5, "HSE06": -62.7, "RPA@r²SCAN": -39.3}, {"member": "n = 2 (Zr30Ce2O64)", "r²SCAN+rVV10": -21.1, "r²SCAN": -37.5, "PBEsol": -40.0, "LDA": -25.8, "HSE06": -49.9}, {"member": "n = 4 (Zr28Ce4O64)", "r²SCAN+rVV10": -4.9, "r²SCAN": -22.9, "PBEsol": -24.9, "LDA": -8.8, "HSE06": -40.0}], "agreement": {"margin": 2.0, "all methods": {"on_each_member's_sign": {"agree": 3, "disagree": 0}, "on_each_pair's_order": {"agree": 3, "disagree": 0}}, "r²SCAN against r²SCAN+rVV10": {"on_each_member's_sign": {"agree": 3, "disagree": 0}, "on_each_pair's_order": {"agree": 3, "disagree": 0}, "mean_difference": -16.9, "mean_absolute_difference_as_percent_of_the_mean_size": 84.1, "mean_absolute_difference_in_changes_between_members_as_percent_of_their_mean_size": 6.1}, "PBEsol against r²SCAN+rVV10": {"on_each_member's_sign": {"agree": 3, "disagree": 0}, "on_each_pair's_order": {"agree": 3, "disagree": 0}, "mean_difference": -19.1, "mean_absolute_difference_as_percent_of_the_mean_size": 95.3, "mean_absolute_difference_in_changes_between_members_as_percent_of_their_mean_size": 5.1}, "LDA against r²SCAN+rVV10": {"on_each_member's_sign": {"agree": 3, "disagree": 0}, "on_each_pair's_order": {"agree": 3, "disagree": 0}, "mean_difference": -4.63, "mean_absolute_difference_as_percent_of_the_mean_size": 23.1, "mean_absolute_difference_in_changes_between_members_as_percent_of_their_mean_size": 4.8}, "HSE06 against r²SCAN+rVV10": {"on_each_member's_sign": {"agree": 3, "disagree": 0}, "on_each_pair's_order": {"agree": 3, "disagree": 0}, "mean_difference": -30.8, "mean_absolute_difference_as_percent_of_the_mean_size": 153.5, "mean_absolute_difference_in_changes_between_members_as_percent_of_their_mean_size": 22.5}}}, {"quantity": "the tetragonal (P4₂/nmc) phase's energy over the polar phase's, in meV per formula unit", "methods_and_checks": ["DFT, from structures that the learned potential PET-MAD proposed. Each semilocal functional has its own relaxations, and any other method is a single point on those of r²SCAN+rVV10. The nearest checks against measurements follow, for r²SCAN+rVV10. The tetragonal phase's energy over the monoclinic's at 0 K, against the heats of that change in hot HfO2 and ZrO2: 28% too high on 2 values (mark 30%); the change is 98% off. This missed our marks. Whether the dopants with which one lab found a high remanent polarisation (Y, La, Sr, Ba, Nd, Sm and Er) favour polar over monoclinic HfO2, at 6.25%, more than those with a low one (Al, Ga, In, Mg, Co and Ni): 42 of 42 pairs go the right way. This met our marks. The order within either group wasn't tested. Which way HfO2's phases move with more Y, Sr, Ba, Mg or Ce, against experiment: 5 of 6 go the right way. This met our marks. The wrong one is Mg's."], "members": [{"member": "n = 0 (Zr32O64)", "r²SCAN+rVV10": 26.8, "r²SCAN": 30.4, "PBEsol": 26.0, "LDA": 10.1, "HSE06": 31.7, "RPA@r²SCAN": 24.3}, {"member": "n = 2 (Zr30Ce2O64)", "r²SCAN+rVV10": 19.0, "r²SCAN": 23.6, "PBEsol": 16.8, "LDA": -1.0, "HSE06": 24.8}, {"member": "n = 4 (Zr28Ce4O64)", "r²SCAN+rVV10": 5.3, "r²SCAN": 11.0, "PBEsol": 2.1, "LDA": -17.8, "HSE06": 12.6}], "agreement": {"margin": 2.0, "all methods": {"on_each_member's_sign": {"agree": 1, "disagree": 1, "too_close_to_tell": 1}, "on_each_pair's_order": {"agree": 3, "disagree": 0}}, "r²SCAN against r²SCAN+rVV10": {"on_each_member's_sign": {"agree": 3, "disagree": 0}, "on_each_pair's_order": {"agree": 3, "disagree": 0}, "mean_difference": 4.63, "mean_absolute_difference_as_percent_of_the_mean_size": 27.2, "mean_absolute_difference_in_changes_between_members_as_percent_of_their_mean_size": 9.8}, "PBEsol against r²SCAN+rVV10": {"on_each_member's_sign": {"agree": 3, "disagree": 0}, "on_each_pair's_order": {"agree": 3, "disagree": 0}, "mean_difference": -2.07, "mean_absolute_difference_as_percent_of_the_mean_size": 12.1, "mean_absolute_difference_in_changes_between_members_as_percent_of_their_mean_size": 11.2}, "LDA against r²SCAN+rVV10": {"on_each_member's_sign": {"agree": 1, "disagree": 1, "too_close_to_tell": 1}, "on_each_pair's_order": {"agree": 3, "disagree": 0}, "mean_difference": -19.9, "mean_absolute_difference_as_percent_of_the_mean_size": 117.0, "mean_absolute_difference_in_changes_between_members_as_percent_of_their_mean_size": 29.8}, "HSE06 against r²SCAN+rVV10": {"on_each_member's_sign": {"agree": 3, "disagree": 0}, "on_each_pair's_order": {"agree": 3, "disagree": 0}, "mean_difference": 6.0, "mean_absolute_difference_as_percent_of_the_mean_size": 35.2, "mean_absolute_difference_in_changes_between_members_as_percent_of_their_mean_size": 11.2}}}, {"quantity": "the polar phase's gap, in eV", "methods_and_checks": ["DFT, from structures that the learned potential PET-MAD proposed. Each semilocal functional has its own relaxations, and any other method is a single point on those of r²SCAN+rVV10. The gap counts a defect's level. The nearest checks against measurements follow. The HSE06 gap, against a film of Hf0.5Zr0.5O2: 6% too high on 1 value (mark 10%). This met our marks."], "members": [{"member": "n = 0 (Zr32O64)", "r²SCAN+rVV10": 4.4, "r²SCAN": 4.4, "PBEsol": 3.87, "LDA": 3.9, "HSE06": 5.52, "G₀W₀@r²SCAN": 5.76}, {"member": "n = 2 (Zr30Ce2O64)", "r²SCAN+rVV10": 2.34, "r²SCAN": 2.3, "PBEsol": 2.06, "LDA": 2.12, "HSE06": 3.92}, {"member": "n = 4 (Zr28Ce4O64)", "r²SCAN+rVV10": 2.31, "r²SCAN": 2.27, "PBEsol": 2.03, "LDA": 2.08, "HSE06": 3.87}], "agreement": {"margin": 0.03, "all methods": {"on_each_member's_sign": {"agree": 3, "disagree": 0}, "on_each_pair's_order": {"agree": 2, "disagree": 0, "too_close_to_tell": 1}}, "r²SCAN against r²SCAN+rVV10": {"on_each_member's_sign": {"agree": 3, "disagree": 0}, "on_each_pair's_order": {"agree": 2, "disagree": 0, "too_close_to_tell": 1}, "mean_difference": -0.0267, "mean_absolute_difference_as_percent_of_the_mean_size": 0.9, "mean_absolute_difference_in_changes_between_members_as_percent_of_their_mean_size": 1.9}, "PBEsol against r²SCAN+rVV10": {"on_each_member's_sign": {"agree": 3, "disagree": 0}, "on_each_pair's_order": {"agree": 2, "disagree": 0, "too_close_to_tell": 1}, "mean_difference": -0.363, "mean_absolute_difference_as_percent_of_the_mean_size": 12.0, "mean_absolute_difference_in_changes_between_members_as_percent_of_their_mean_size": 12.0}, "LDA against r²SCAN+rVV10": {"on_each_member's_sign": {"agree": 3, "disagree": 0}, "on_each_pair's_order": {"agree": 2, "disagree": 0, "too_close_to_tell": 1}, "mean_difference": -0.317, "mean_absolute_difference_as_percent_of_the_mean_size": 10.5, "mean_absolute_difference_in_changes_between_members_as_percent_of_their_mean_size": 13.4}, "HSE06 against r²SCAN+rVV10": {"on_each_member's_sign": {"agree": 3, "disagree": 0}, "on_each_pair's_order": {"agree": 2, "disagree": 0, "too_close_to_tell": 1}, "mean_difference": 1.42, "mean_absolute_difference_as_percent_of_the_mean_size": 47.1, "mean_absolute_difference_in_changes_between_members_as_percent_of_their_mean_size": 22.0}}}, {"quantity": "the barrier to uniform reversal by the tetragonal structure, in meV per formula unit", "methods_and_checks": ["DFT, from structures that the learned potential PET-MAD proposed. Each semilocal functional has its own relaxations, and any other method is a single point on those of r²SCAN+rVV10. A barrier is its top over the starting state, so it leaves out the larger climb from any lower structure on the way. Barriers have no measured values. The nearest checks against measurements follow, for r²SCAN+rVV10. The steepest slope of a uniform reversal's energy against its polarisation, on the route where it's least, against the coercive fields along c of (111) HfO2 films with Ce, Y or Zr: 7.7 times as large on 5 values (mark 50%). This missed our marks. Films switch by nuclei and moving walls."], "members": [{"member": "n = 0 (Zr32O64)", "r²SCAN+rVV10": 42.2, "r²SCAN": 40.8, "PBEsol": 41.5, "LDA": 39.0, "HSE06": 41.1, "RPA@r²SCAN": 45.6}, {"member": "n = 2 (Zr30Ce2O64)", "r²SCAN+rVV10": 33.7, "r²SCAN": 33.3, "PBEsol": 32.1, "LDA": 28.0, "HSE06": 33.1}, {"member": "n = 4 (Zr28Ce4O64)", "r²SCAN+rVV10": 21.7, "r²SCAN": 21.7, "PBEsol": 19.5, "LDA": 15.0, "HSE06": 21.4}], "agreement": {"margin": 2.0, "all methods": {"on_each_member's_sign": {"agree": 3, "disagree": 0}, "on_each_pair's_order": {"agree": 3, "disagree": 0}}, "r²SCAN against r²SCAN+rVV10": {"on_each_member's_sign": {"agree": 3, "disagree": 0}, "on_each_pair's_order": {"agree": 3, "disagree": 0}, "mean_difference": -0.6, "mean_absolute_difference_as_percent_of_the_mean_size": 1.8, "mean_absolute_difference_in_changes_between_members_as_percent_of_their_mean_size": 6.8}, "PBEsol against r²SCAN+rVV10": {"on_each_member's_sign": {"agree": 3, "disagree": 0}, "on_each_pair's_order": {"agree": 3, "disagree": 0}, "mean_difference": -1.5, "mean_absolute_difference_as_percent_of_the_mean_size": 4.6, "mean_absolute_difference_in_changes_between_members_as_percent_of_their_mean_size": 7.3}, "LDA against r²SCAN+rVV10": {"on_each_member's_sign": {"agree": 3, "disagree": 0}, "on_each_pair's_order": {"agree": 3, "disagree": 0}, "mean_difference": -5.2, "mean_absolute_difference_as_percent_of_the_mean_size": 16.0, "mean_absolute_difference_in_changes_between_members_as_percent_of_their_mean_size": 17.1}, "HSE06 against r²SCAN+rVV10": {"on_each_member's_sign": {"agree": 3, "disagree": 0}, "on_each_pair's_order": {"agree": 3, "disagree": 0}, "mean_difference": -0.667, "mean_absolute_difference_as_percent_of_the_mean_size": 2.0, "mean_absolute_difference_in_changes_between_members_as_percent_of_their_mean_size": 3.9}}}, {"quantity": "the barrier to uniform reversal across the cation planes, in meV per formula unit", "methods_and_checks": ["DFT, from structures that the learned potential PET-MAD proposed. Each semilocal functional has its own relaxations, and any other method is a single point on those of r²SCAN+rVV10. A barrier is its top over the starting state, so it leaves out the larger climb from any lower structure on the way. Barriers have no measured values. The nearest checks against measurements follow, for r²SCAN+rVV10. The steepest slope of a uniform reversal's energy against its polarisation, on the route where it's least, against the coercive fields along c of (111) HfO2 films with Ce, Y or Zr: 7.7 times as large on 5 values (mark 50%). This missed our marks. Films switch by nuclei and moving walls."], "members": [{"member": "n = 0 (Zr32O64)", "r²SCAN+rVV10": 129.1, "r²SCAN": 142.4, "PBEsol": 134.8, "LDA": 130.7, "HSE06": 163.8, "RPA@r²SCAN": 144.0}, {"member": "n = 2 (Zr30Ce2O64)", "r²SCAN+rVV10": 128.3, "r²SCAN": 141.3, "PBEsol": 134.2, "LDA": 131.2, "HSE06": 162.1}, {"member": "n = 4 (Zr28Ce4O64)", "r²SCAN+rVV10": 125.3, "r²SCAN": 137.7, "PBEsol": 130.5, "LDA": 128.5, "HSE06": 157.7}], "agreement": {"margin": 2.0, "all methods": {"on_each_member's_sign": {"agree": 3, "disagree": 0}, "on_each_pair's_order": {"agree": 2, "disagree": 0, "too_close_to_tell": 1}}, "r²SCAN against r²SCAN+rVV10": {"on_each_member's_sign": {"agree": 3, "disagree": 0}, "on_each_pair's_order": {"agree": 2, "disagree": 0, "too_close_to_tell": 1}, "mean_difference": 12.9, "mean_absolute_difference_as_percent_of_the_mean_size": 10.1, "mean_absolute_difference_in_changes_between_members_as_percent_of_their_mean_size": 23.7}, "PBEsol against r²SCAN+rVV10": {"on_each_member's_sign": {"agree": 3, "disagree": 0}, "on_each_pair's_order": {"agree": 2, "disagree": 0, "too_close_to_tell": 1}, "mean_difference": 5.6, "mean_absolute_difference_as_percent_of_the_mean_size": 4.4, "mean_absolute_difference_in_changes_between_members_as_percent_of_their_mean_size": 18.4}, "LDA against r²SCAN+rVV10": {"on_each_member's_sign": {"agree": 3, "disagree": 0}, "on_each_pair's_order": {"agree": 2, "disagree": 0, "too_close_to_tell": 1}, "mean_difference": 2.57, "mean_absolute_difference_as_percent_of_the_mean_size": 2.0, "mean_absolute_difference_in_changes_between_members_as_percent_of_their_mean_size": 42.1}, "HSE06 against r²SCAN+rVV10": {"on_each_member's_sign": {"agree": 3, "disagree": 0}, "on_each_pair's_order": {"agree": 2, "disagree": 0, "too_close_to_tell": 1}, "mean_difference": 33.6, "mean_absolute_difference_as_percent_of_the_mean_size": 26.4, "mean_absolute_difference_in_changes_between_members_as_percent_of_their_mean_size": 60.5}}}, {"quantity": "the barrier on the lowest free path found, in meV per formula unit", "methods_and_checks": ["DFT, from structures that the learned potential PET-MAD proposed. Each semilocal functional has its own relaxations, and any other method is a single point on those of r²SCAN+rVV10. A barrier is its top over the starting state, so it leaves out the larger climb from any lower structure on the way. On a free path the rows of atoms needn't reverse in step, so its barrier depends on the cell's size. The main method is r²SCAN+rVV10. The other methods have only the saddle that is highest in the main one. Barriers have no measured values. The nearest checks against measurements follow, for r²SCAN+rVV10. The steepest slope of a uniform reversal's energy against its polarisation, on the route where it's least, against the coercive fields along c of (111) HfO2 films with Ce, Y or Zr: 7.7 times as large on 5 values (mark 50%). This missed our marks. Films switch by nuclei and moving walls."], "members": [{"member": "n = 0 (Zr32O64)", "note": "Its rows are in step at its top.", "r²SCAN+rVV10": 42.2, "r²SCAN": 40.8, "PBEsol": 41.6, "LDA": 38.3, "HSE06": 40.9}, {"member": "n = 2 (Zr30Ce2O64)", "r²SCAN+rVV10": 33.3, "r²SCAN": 32.9, "PBEsol": 31.5, "LDA": 27.1, "HSE06": 32.8}, {"member": "n = 4 (Zr28Ce4O64)", "note": "Its rows are in step at its top.", "r²SCAN+rVV10": 19.9, "r²SCAN": 20.1, "PBEsol": 17.3, "LDA": 12.7, "HSE06": 20.1}], "agreement": {"margin": 2.0, "all methods": {"on_each_member's_sign": {"agree": 3, "disagree": 0}, "on_each_pair's_order": {"agree": 3, "disagree": 0}}, "r²SCAN against r²SCAN+rVV10": {"on_each_member's_sign": {"agree": 3, "disagree": 0}, "on_each_pair's_order": {"agree": 3, "disagree": 0}, "mean_difference": -0.533, "mean_absolute_difference_as_percent_of_the_mean_size": 2.1, "mean_absolute_difference_in_changes_between_members_as_percent_of_their_mean_size": 7.2}, "PBEsol against r²SCAN+rVV10": {"on_each_member's_sign": {"agree": 3, "disagree": 0}, "on_each_pair's_order": {"agree": 3, "disagree": 0}, "mean_difference": -1.67, "mean_absolute_difference_as_percent_of_the_mean_size": 5.2, "mean_absolute_difference_in_changes_between_members_as_percent_of_their_mean_size": 9.0}, "LDA against r²SCAN+rVV10": {"on_each_member's_sign": {"agree": 3, "disagree": 0}, "on_each_pair's_order": {"agree": 3, "disagree": 0}, "mean_difference": -5.77, "mean_absolute_difference_as_percent_of_the_mean_size": 18.1, "mean_absolute_difference_in_changes_between_members_as_percent_of_their_mean_size": 14.8}, "HSE06 against r²SCAN+rVV10": {"on_each_member's_sign": {"agree": 3, "disagree": 0}, "on_each_pair's_order": {"agree": 3, "disagree": 0}, "mean_difference": -0.533, "mean_absolute_difference_as_percent_of_the_mean_size": 2.1, "mean_absolute_difference_in_changes_between_members_as_percent_of_their_mean_size": 6.7}}}, {"quantity": "the polarisation that reverses by the tetragonal structure, in μC/cm²", "methods_and_checks": ["DFT, from structures that the learned potential PET-MAD proposed. Each semilocal functional has its own relaxations, and any other method is a single point on those of r²SCAN+rVV10. The nearest checks against measurements follow, for r²SCAN+rVV10. The polarisation by the tetragonal route, against spontaneous ones inferred from Y-doped HfO2 films: 12% off on 3 values (mark 20%). This met our marks. That polarisation, against √3 times the remanent one of (111) HfO2 films with Ce, Y or Zr: 2.1 times as large on 5 values (mark 20%); the changes are 46% off; 2 of 2 go the right way. This missed our marks. A remanent value counts only the part of a film that is polar and switches."], "members": [{"member": "n = 0 (Zr32O64)", "r²SCAN+rVV10": 53.7, "r²SCAN": 51.7, "PBEsol": 54.5, "LDA": 56.4}, {"member": "n = 2 (Zr30Ce2O64)", "r²SCAN+rVV10": 51.0, "r²SCAN": 49.0, "PBEsol": 51.5, "LDA": 53.3}, {"member": "n = 4 (Zr28Ce4O64)", "r²SCAN+rVV10": 47.9, "r²SCAN": 45.7, "PBEsol": 48.1, "LDA": 49.3}], "agreement": {"margin": 0.3, "all methods": {"on_each_member's_sign": {"agree": 3, "disagree": 0}, "on_each_pair's_order": {"agree": 3, "disagree": 0}}, "r²SCAN against r²SCAN+rVV10": {"on_each_member's_sign": {"agree": 3, "disagree": 0}, "on_each_pair's_order": {"agree": 3, "disagree": 0}, "mean_difference": -2.07, "mean_absolute_difference_as_percent_of_the_mean_size": 4.1, "mean_absolute_difference_in_changes_between_members_as_percent_of_their_mean_size": 3.4}, "PBEsol against r²SCAN+rVV10": {"on_each_member's_sign": {"agree": 3, "disagree": 0}, "on_each_pair's_order": {"agree": 3, "disagree": 0}, "mean_difference": 0.5, "mean_absolute_difference_as_percent_of_the_mean_size": 1.0, "mean_absolute_difference_in_changes_between_members_as_percent_of_their_mean_size": 10.3}, "LDA against r²SCAN+rVV10": {"on_each_member's_sign": {"agree": 3, "disagree": 0}, "on_each_pair's_order": {"agree": 3, "disagree": 0}, "mean_difference": 2.13, "mean_absolute_difference_as_percent_of_the_mean_size": 4.2, "mean_absolute_difference_in_changes_between_members_as_percent_of_their_mean_size": 22.4}}}, {"quantity": "the polarisation that reverses across the cation planes, in μC/cm²", "methods_and_checks": ["DFT, from structures that the learned potential PET-MAD proposed. Each semilocal functional has its own relaxations, and any other method is a single point on those of r²SCAN+rVV10. The nearest checks against measurements follow, for r²SCAN+rVV10. The polarisation by the tetragonal route, against spontaneous ones inferred from Y-doped HfO2 films: 12% off on 3 values (mark 20%). This met our marks. That polarisation, against √3 times the remanent one of (111) HfO2 films with Ce, Y or Zr: 2.1 times as large on 5 values (mark 20%); the changes are 46% off; 2 of 2 go the right way. This missed our marks. A remanent value counts only the part of a film that is polar and switches."], "members": [{"member": "n = 0 (Zr32O64)", "r²SCAN+rVV10": 66.5, "r²SCAN": 67.8, "PBEsol": 66.2, "LDA": 66.1}, {"member": "n = 2 (Zr30Ce2O64)", "r²SCAN+rVV10": 68.1, "r²SCAN": 69.5, "PBEsol": 68.1, "LDA": 68.2}, {"member": "n = 4 (Zr28Ce4O64)", "r²SCAN+rVV10": 69.9, "r²SCAN": 71.5, "PBEsol": 70.4, "LDA": 70.8}], "agreement": {"margin": 0.3, "all methods": {"on_each_member's_sign": {"agree": 3, "disagree": 0}, "on_each_pair's_order": {"agree": 3, "disagree": 0}}, "r²SCAN against r²SCAN+rVV10": {"on_each_member's_sign": {"agree": 3, "disagree": 0}, "on_each_pair's_order": {"agree": 3, "disagree": 0}, "mean_difference": 1.43, "mean_absolute_difference_as_percent_of_the_mean_size": 2.1, "mean_absolute_difference_in_changes_between_members_as_percent_of_their_mean_size": 8.8}, "PBEsol against r²SCAN+rVV10": {"on_each_member's_sign": {"agree": 3, "disagree": 0}, "on_each_pair's_order": {"agree": 3, "disagree": 0}, "mean_difference": 0.0667, "mean_absolute_difference_as_percent_of_the_mean_size": 0.4, "mean_absolute_difference_in_changes_between_members_as_percent_of_their_mean_size": 23.5}, "LDA against r²SCAN+rVV10": {"on_each_member's_sign": {"agree": 3, "disagree": 0}, "on_each_pair's_order": {"agree": 3, "disagree": 0}, "mean_difference": 0.2, "mean_absolute_difference_as_percent_of_the_mean_size": 0.7, "mean_absolute_difference_in_changes_between_members_as_percent_of_their_mean_size": 38.2}}}]}